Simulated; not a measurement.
{"formula": "Ba9Ge4O", "space_group": "I4/m", "property": "refractive index and optical absorption", "method": {"name": "r²SCAN by independent particles, moved to HSE06's gap, without excitons, local fields, phonons or spin–orbit coupling", "program": "dft", "known_error": "In our tests on 54 crystals with direct gaps over 1.2 eV, it missed the refractive index measured below the gap by 3% on average, while Abbe numbers were about a quarter too high, and absorption near the edge was often only half the measured."}, "notes": ["Coordinates of k are in the reciprocal axes of the conventional cell."], "caution": "The crystal's structure or ground state is in some doubt; see the notes after the results.", "values": {"refractive_index_at_long_wavelengths": 4.19, "electronic_permittivity": 17.6, "refractive_index_at_589_nm": 2.91, "refractive_index_at_589_nm_by_polarisation": {"across c": 2.76, "along c": 3.2}, "birefringence_at_long_wavelengths": 0.128, "birefringence_at_589_nm": 0.443, "abbe_number": null, "onset_of_direct_absorption_at_1_per_μm_eV": 0.59, "onset_above_band_gap_eV": 0.16, "onset_of_direct_absorption_at_10_per_μm_eV": 0.91, "direct_absorption_at_589_nm_per_μm": 47, "efficiency_of_an_ideal_solar_cell_0.5_μm_thick_by_direct_absorption_percent": 10.5}, "structure": {"cell": {"a": 13.49, "c": 5.592}, "sites": [["Ba", "2a", 0, 0, 0], ["Ba", "8h", 0.1203, 0.3544, 0], ["Ba", "8h", 0.329, 0.6071, 0], ["Ge", "8h", 0.0993, 0.7558, 0], ["O", "2b", 0, 0, 0.5]], "relaxed_in": "r²SCAN", "starting_structure": "a calculated one, made by putting other elements into a structure from the Materials Project or the Crystallography Open Database and relaxing it with the learned potential PET-OMat"}, "ground_state": {"method": "r²SCAN", "program": "dft", "energy_above_hull_meV_per_atom": 31, "magnetic_order": "none"}, "notes_on_the_results": {"notes": ["Every transition is moved up by 0.12 eV, which makes the least direct gap 0.56 eV, as in HSE06. The band gap in HSE06 is 0.43 eV, and without phonons nothing is absorbed between the two.", "The transition across r²SCAN's least direct gap, at a point near k = (0.02, 0.97, 0.15), is weak: its Kane energy 2|p|²/m is 0.50 eV, as a mean over polarisations (0.00 across c and 1.5 along c). The first transition at that point whose mean Kane energy is 1 eV or more lies 1.35 eV higher.", "Some polarisation reaches 1 per μm at 0.56 eV, and at 0.67 eV all of them do, a spread of 0.10 eV. By axis, it is first reached at 0.67 eV across c and 0.56 eV along c.", "Up to 8 eV, the mean ε₂, smoothed, has a peak of 18 at 1.1 eV.", "Light of 589 nm lies above the direct gap, so the index there is the real part of a complex one, which we haven't tested and which can change fast with the wavelength. The mean index doesn't rise from 656 nm to 486, where it is 3.23 and 2.61, so it has no Abbe number.", "Sunlight (AM1.5G) offers 66.8 mA/cm² above the band gap of 0.43 eV, of which a film 500 nm thick on a mirror, with no reflection at its front, absorbs 62.8. With only the radiative loss of a perfect absorber with that gap, a film's efficiency would be 10.5%.", "The onsets share the error of HSE06's gap. In our tests on 27 semiconductors to which it gave under 1 eV, HSE06 missed the measured gap by 0.2 eV on average.", "The remaining notes are on the crystal's structure and ground state.", "In r²SCAN, a gap as narrow as this crystal's is often half the real one, or less."]}, "run_times": {"this_property": ["HSE06 single point with band energies (14 atoms, 45 k-points, bands at 6 k-points): 5.7 min on 16 vCPUs (Intel Xeon).", "r²SCAN single point with independent-particle optics, 2 runs (14 atoms, 81 k-points): 47 s (1 k-point for the optics, 65 empty bands) and 41 min (132 empty bands) on 4 vCPUs (Intel Xeon).", "Together these used 4.3 vCPU-hours."]}}